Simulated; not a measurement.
{"step": "CH3C(O)CCHC(CCH)CH(CH)CH2* → CH3C(O)CCHC(CCH)CH(C)CH2* + H*", "face": "Ru(10-15)", "about": "Part of a network of reactions for the thermal atomic layer deposition of Ru on itself. The slab was cut from the crystal at rev-vdW-DF2's lattice (a = 2.711, c = 4.276 Å), and is 7.2 Å thick, with its lowest 50% of atoms held. It has narrow (0001) terraces, between steps of both close-packed sorts. In rev-vdW-DF2's tests of this slab with Cl, CO and an adatom, a finer k-mesh than the energies' moved an energy of adsorption by up to 0.01 eV (0.6%), a wider cell (where the site was the same) by 0.01 eV (0.6%), and more held layers by 0.13 eV (7.0%), where the percentages are of those energies' mean size.", "method": "Plane-wave PAW DFT in our DFT code. rev-vdW-DF2 made the structures and vibrations, from starts that learned potentials proposed, and r²SCAN+rVV10, optB88-vdW and RPBE are single points on those structures. optB88-vdW is close kin to rev-vdW-DF2, so their agreement shows little, and RPBE has no dispersion, so it binds large fragments too weakly. A star marks what is adsorbed. Each fragment is alone in its cell on a clean face, where a film that grows is crowded and rough. Energies are electronic, with no zero-point energy unless they say so. The slab is Ru100, with its lowest 50 atoms held, in a cell of 1.69 nm² by 25 Å, with a dipole correction. Its k-mesh is 2×2 shifted for structures and 2×2 shifted for energies, which are extrapolated from a Gaussian smearing of 0.2 eV. Each energy had a search for lower electronic states. rev-vdW-DF2's also tested for a magnet, and the other methods have spin only where it found one. Wavenumbers are with the slab held still, so by the reduced mass the stretch of a bond to one of its atoms is too low, by up to about half where that atom is much the lighter. Reactants and products are each at their lowest found, and apart, from runs that aren't among those timed here. Atoms count as bonded within 1.22 times the sum of their covalent radii plus 0.1 Å, and hollows of different stacking aren't told apart.", "search": "The learned potential PET-MAD began 18 scans and 40 guesses with the bonds half made, and refined the lowest, which it also tried at 24 other places. Another learned potential climbed from 32 copies of the lowest tops. DFT tried 1 of the lowest paths, and a lower one may exist. Moves between sites and conformers are taken to be faster than the step. One calculator jumped between all these structures, which is the likely cause of any warning on its trajectory's energy.", "known_errors": ["Against 15 barriers of small molecules on Ru, Rh, Ir and NiAl, derived from measurements (three are those of functionals that match molecular beams, one of them RPBE), the mean absolute error was 0.41 eV (46% of the mean size) in rev-vdW-DF2, 0.50 (55%) in r²SCAN+rVV10, 0.35 (39%) in optB88-vdW and 0.16 (18%) in RPBE. On average rev-vdW-DF2 put the 7 from the gas 0.56 eV (77%) too low, the 5 splittings on the surface 0.29 eV (31%) too low and the 3 recombinations 0.28 eV (22%) too high. In rev-vdW-DF2, 29 differences between them of over 0.2 eV (0.87 on average) were 58% off, and 86% had the right sign. So rev-vdW-DF2 missed our pass mark (0.2 eV and 25%, with differences under 50% off and 85% right in sign). RPBE met it. Trends between faces are barely tested. No measured case had a halogen, a precursor or a large ligand, or was on Mo or a silicide.", "A random 162 steps were searched again on PET-MAD alone, about three times as hard and from another seed. In rev-vdW-DF2 its top was over 0.1 eV lower (about 14% of a typical barrier) in 24, and that much higher in 11. Only 10 of the lower ones were converged saddles that lead to the products, and those were at most 0.5 eV lower.", "As a test of the program alone, VASP made r²SCAN+rVV10 single points on the same structures for 1099 steps of smaller fragments without spin. Its barriers differed from our DFT code's by a mean 0.004 eV (0.6% of their mean size), and by at most 0.03."], "outcome": "The top is a saddle that was converged on DFT's forces, with a negative curvature along its mode. DFT relaxations from its two sides gave the structures before and after it. Those could stop at 0.05 eV/Å, so either may be a shelf and no true minimum.", "top_above_the_reactants_eV": {"rev-vdW-DF2": 0.41, "r²SCAN+rVV10": 0.42, "optB88-vdW": 0.4, "RPBE": 0.23, "range": "0.19 eV, 52% of their mean size (0.02 eV without RPBE)"}, "reaction_energy_eV": {"rev-vdW-DF2": -0.22, "r²SCAN+rVV10": -0.32, "optB88-vdW": -0.08, "RPBE": -0.09, "range": "0.24 eV, 135% of their mean size (0.24 eV without RPBE)", "signs": "agree"}, "rates": {"about": "By transition-state theory, at kT/h over the highest in free energy of the top and the two sides, with no tunnelling, diffusion or count of equivalent paths. Where two fragments meet, a constant is per site, and is to be multiplied by both coverages. The adsorbate's atoms vibrate harmonically on a rigid slab, with imaginary modes and those under 50 cm⁻¹ raised to that, which understates the entropy of what is loosely bound.", "°C": [200, 300, 400], "forward": {"rev-vdW-DF2_zero_point_change_to_the_top_eV": -0.11, "rev-vdW-DF2_prefactor_over_the_top_at_300_°C_per_s": "1.7e+13", "log10_rate_constant_per_s": {"rev-vdW-DF2": [9.9, 10.6, 11.0], "r²SCAN+rVV10": [9.8, 10.5, 10.9], "optB88-vdW": [10.1, 10.7, 11.1], "RPBE": [11.9, 12.2, 12.4], "range": [2.1, 1.7, 1.5], "range_without_RPBE": [0.3, 0.2, 0.2]}}, "backward": {"rev-vdW-DF2_zero_point_change_to_the_top_eV": 0.0, "rev-vdW-DF2_prefactor_over_the_top_at_300_°C_per_s": "3.5e+13", "log10_rate_constant_per_s": {"rev-vdW-DF2": [6.8, 8.0, 8.9], "r²SCAN+rVV10": [5.5, 7.0, 8.0], "optB88-vdW": [8.3, 9.3, 10.0], "RPBE": [10.1, 10.7, 11.2], "range": [4.6, 3.7, 3.2], "range_without_RPBE": [2.8, 2.3, 2.0]}}}, "in_rev-vdW-DF2": {"apart": {"CH3C(O)CCHC(CCH)CH(CH)CH2*": "C to 2 Ru (×5); C to 1 Ru (×2); O to 1 Ru", "CH3C(O)CCHC(CCH)CH(C)CH2*": "C to 3 Ru (×2); C to 2 Ru (×3); H to 1 Ru; C to 1 Ru (×3); O to 1 Ru", "H*": "H to 2 Ru"}, "along_the_path": {"before": {"eV_against_the_top_on_the_structures_mesh": -0.2, "parting_C16–H17_Å": 1.18, "bonded": "C to 2 Ru (×3); C to 1 Ru (×3); O to 1 Ru; C to 3 Ru; H to 1 Ru"}, "top": {"eV_against_the_top_on_the_structures_mesh": 0.0, "parting_C16–H17_Å": 1.59, "bonded": "C to 2 Ru (×3); C to 1 Ru (×3); O to 1 Ru; C to 3 Ru; H to 1 Ru"}, "after": {"eV_against_the_top_on_the_structures_mesh": -0.62, "parting_C16–H17_Å": 2.88, "bonded": "C to 2 Ru (×3); C to 1 Ru (×3); O to 1 Ru; C to 3 Ru; H to 3 Ru"}}, "at_the_top": {"bonds_to_the_slab_Å": {"C1–Ru(s)": [2.09, 2.19], "C3–Ru(s)": [2.06, 2.21], "C4–Ru(s)": [2.36], "C5–Ru(s)": [2.28], "C7–Ru(s)": [2.11, 2.19], "O13–Ru(s)": [2.05], "C16–Ru(s)": [2.01, 2.05, 2.08], "H17–Ru(s)": [1.67], "C18–Ru(s)": [2.1]}, "own_bonds_Å": {"C1–C3": 1.41, "C3–C4": 1.47, "C4–C5": 1.43, "C5–C7": 1.46, "C7–C8": 1.42, "C8–C9": 1.5, "C8–O13": 1.29, "C4–C14": 1.55, "C14–C16": 1.51, "C14–C18": 1.52}, "bader_charge_e": -1.81, "bader_charges_e": {"C1": -0.32, "C3": -0.27, "C4": -0.06, "C5": -0.1, "C7": -0.3, "C8": 0.73, "C9": 0.01, "O13": -1.08, "C14": 0.09, "C16": -0.43, "C18": -0.21}, "work_function_eV": {"clean": 4.87, "with_it": 4.3}, "d_band_centre_of_the_bonded_atoms_when_clean_eV": -1.44, "largest_move_of_a_slab_atom_Å": 0.26, "wavenumbers_cm-1": "751i 49 95 141 144 174 223 235 241 296 297 332 352 365 377 418 428 448 476 497 508 535 572 585 611 642 674 723 772 813 874 940 961 982 990 1035 1049 1088 1102 1132 1182 1202 1255 1296 1333 1339 1352 1356 1401 1421 1429 1833 2853 2873 2918 2930 2943 2968 2996 3053", "structure_Å": "C1 0.00 0.00 1.05; H2 -0.08 0.18 2.14; C3 -0.19 -1.31 0.56; C4 -0.52 -2.59 1.19; C5 -1.84 -3.00 1.56; H6 -1.89 -3.81 2.30; C7 -3.06 -2.25 1.27; C8 -3.93 -1.81 2.29; C9 -3.61 -1.98 3.75; H10 -2.66 -1.47 3.98; H11 -4.41 -1.57 4.37; H12 -3.47 -3.04 3.99; O13 -5.05 -1.23 2.01; C14 0.54 -3.67 1.53; H15 0.21 -4.15 2.47; C16 0.26 -4.55 0.33; H17 0.31 -6.02 0.91; C18 2.00 -3.25 1.66; H19 2.10 -2.37 2.33; H20 2.58 -4.08 2.12; Ru(s) 1.77 -0.55 -0.12; Ru(s) 0.39 1.71 -0.08; Ru(s) -0.30 -1.65 -1.47; Ru(s) -1.52 -3.87 -0.52; Ru(s) -2.97 -1.49 -0.70; Ru(s) -4.12 -3.69 0.01; Ru(s) -5.50 -1.33 0.01; Ru(s) 1.03 -4.07 -1.47; Ru(s) -0.27 -6.27 -0.64; Ru(s) 3.05 -2.91 -0.12"}}, "notes": ["Whatever has over nine atoms other than H is in a wider cell than the rest. Each energy is taken against its own cell's clean slab."], "run_times": ["a search for a fragment's poses with the learned potential PET-MAD (120 atoms): 982 s on 16 vCPUs (AMD EPYC).", "a search for a step's saddles with the learned potential PET-MAD (120 atoms): 1,251 s on 16 vCPUs (Intel Xeon).", "rev-vdW-DF2 search for a saddle and its ends in our DFT code, with the learned potential PET-MAD choosing the steps (120 atoms): 1,354 s on 16 vCPUs (Intel Xeon).", "rev-vdW-DF2 relaxation of a slab in our DFT code (100 atoms): 60 s on 16 vCPUs (AMD EPYC).", "rev-vdW-DF2 single point on a slab in our DFT code, with a search for lower electronic states, 3 runs (100 to 120 atoms): 44 to 784 s each on 16 vCPUs (AMD EPYC).", "r²SCAN+rVV10 single point on a slab in our DFT code, with a search for lower electronic states, 2 runs (100 to 120 atoms): 226 to 451 s each on 16 vCPUs (AMD EPYC, Intel Xeon).", "optB88-vdW single point on a slab in our DFT code, with a search for lower electronic states, 2 runs (100 to 120 atoms): 54 to 70 s each on 16 vCPUs (AMD EPYC).", "RPBE single point on a slab in our DFT code, with a search for lower electronic states, 2 runs (100 to 120 atoms): 59 to 68 s each on 16 vCPUs (Intel Xeon).", "searches for saddles and their ends with a learned potential, and not DFT (120 atoms): 30 s on one shared H100.", "rev-vdW-DF2 force constants of an adsorbate by finite differences in our DFT code, 4 runs (120 atoms): 1,202 to 3,503 s each on 16 vCPUs (AMD EPYC, Intel Xeon)."]}